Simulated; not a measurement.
{"property": "binding of a point defect to a dislocation", "host": "AlN", "host_structure": "wurtzite", "dislocation": "threading screw (c-type) dislocation", "burgers_vector": "[0001], 4.98 Å long", "line": "[0001]", "form": "a bonding from a further search", "defect": "Li in place of Al", "series": ["Substitutes for Al, and its vacancy, at the threading screw (c-type) dislocation in AlN, by defect", "Li in place of Al at the dislocations of AlN, by dislocation"], "definition": "The defect's energy in the perfect crystal less that at its best place found at the core, each over the same cell without it, so that a positive value means attraction. The defect is defined by the atoms added and removed, and may take any shape. The main value has the Fermi level at the middle of each method's own gap, and on each side the charge that HSE06 makes stable there, among those found. The cores' own bands keep their filling.", "cell": "A periodic cell of 672 atoms, 10.0 Å long along the line, has two straight dislocations of opposite sign. Each lies 19 Å from the nearest other, and the cell was strained to cancel its mean stress, except along the line. One dislocation takes the defect.", "method": "Plane-wave PAW DFT in our DFT code, at 0 K, with no vibrations or spin–orbit coupling. Every run has a cutoff of 330 eV (the middle of its fade, and below the program's default for many elements) and Gaussian smearing of 0.01 eV. r²SCAN relaxed the structures, at its own lattice. The values in HSE06 and a dielectric-dependent r²SCAN hybrid (23.6% exact exchange, which is 1/ε∞ in r²SCAN) are single points on those. Each supercell's energy follows our DFT code's search for lower electronic states, magnetic ones included. The reference is a perfect supercell of 672 atoms with the same length along the line. Forces are under 0.02 eV/Å, at the k-point (¼, ¼, ¼). Charged cells have Kumagai and Oba's correction, with r²SCAN's static permittivity (a mean of 8.2), and the two cells are aligned by the potential at the atoms farthest from the cores. A charge counts only where our own test finds its carriers bound to the defect, and not spread through the cell or along a core. A carrier that only a hybrid's own relaxation would trap is missed.", "search": "At the core the learned potential PET-MAD made 62 relaxations, from unlike sites and from random leaps. At each charge of the main search another learned potential relaxed 42 starts. DFT relaxed 23 structures: the lowest of those and some sites picked for their strain or bonding, and at other charges its own lowest and some with a bond opened. The perfect crystal was searched likewise, with 9 in DFT.", "known_errors": "This kind of calculation missed its small check against measurements. In Si, r²SCAN binds neutral O 44% and neutral B 90% more strongly than measured, and neutral Au 53% more weakly, though measurements average over sites. A weaker check of sites, mostly against images of nitride alloys, passed with 9 of 10: in eight cases in GaN, AlN and diamond (four from one experiment) r²SCAN puts the solute on the observed side of the core, as its size alone would, and in GaN it picks the dislocation that gathers more Al, but not the one that gathers more Mg. Binding energies in other hosts, and the charge levels, are unchecked. In 15 repeats, a cell with 1.8 times the atoms changed r²SCAN's binding by 0.025 eV (3%) on average, and by up to 0.08 eV (20%) for a charged dopant in GaAs. In 5, a longer line changed it by 0.016 eV (1%) on average. In 29 random cases, two searches from different seeds, one twice as wide and neither with exchanges of atoms, gave main values within 0.05 eV in 25. For a vacancy and an interstitial in SiC they differed by 0.6 and 0.7 eV (19 and 66%). In 6 cases the energy at some charge differed by over 0.1 eV, so the other charges and the levels are less sure. On 67 bindings in 14 semiconductors, r²SCAN in VASP differed by 0.024 eV (2%) on average, and at most by 0.18 eV (43%), for Cu in InP. That leaves out five in which VASP ended in another spin state, and those in which it gave no value. In 58 tests of r²SCAN, PBEsol and RPBE on small cells, these settings gave forces within 0.5% of those at 600 eV with the default cores.", "charge": {"at_the_core": 0, "in_the_perfect_crystal": -2}, "binding_energy_eV": {"r²SCAN": 2.21, "HSE06": 2.79, "dielectric-dependent r²SCAN hybrid": 2.49}, "agreement": "All find attraction. They span 0.58 eV, or 23% of their mean size.", "by_charge": {"+2": {"r²SCAN at the core": "4 N at 1.81–2.21 Å, 0.0 μB", "r²SCAN in the perfect crystal": "leaves holes in a band"}, "+1": {"r²SCAN at the core": "4 N at 1.87–2.05 Å, 1.0 μB", "r²SCAN in the perfect crystal": "4 N at 2.07–2.08 Å, 3.0 μB", "binding_eV": {"r²SCAN": 6.67, "HSE06": 7.24}}, "0": {"r²SCAN at the core": "4 N at 1.86–2.21 Å, 0.0 μB", "r²SCAN in the perfect crystal": "4 N at 1.92–2.22 Å, 2.0 μB", "binding_eV": {"r²SCAN": 5.13, "HSE06": 5.53}}, "−1": {"r²SCAN at the core": "5 N + 1 Al at 2.32–2.75 Å, 1.0 μB", "r²SCAN in the perfect crystal": "4 N at 1.96–2.32 Å, 1.0 μB", "binding_eV": {"r²SCAN": 3.16}}, "−2": {"r²SCAN at the core": "3 N at 2.07–2.20 Å, 0.0 μB", "r²SCAN in the perfect crystal": "4 N at 2.03–2.05 Å, 0.0 μB", "binding_eV": {"r²SCAN": 2.34, "HSE06": 2.37}}}, "charge_levels": {"about": "Transitions between the charges that count, in eV above the perfect crystal's valence edge, so with no shallow, hydrogen-like ones. HSE06 has only the charges that r²SCAN makes stable in or near its gap, at the core or in the crystal. The core's are given only within the window in which the clean core stays neutral, as judged by the clean array's bands and by opening or forming a bond to trap two carriers, with like trials of one. Here it's narrowed by a deeper trap, which separate runs found by relaxing a guest's charged form without the guest.", "r²SCAN": {"crystal's_gap": 4.91, "in_the_perfect_crystal": {"+1/0": 0.09, "0/−1": 0.6, "−1/−2": 1.38}, "window": [1.14, 3.24], "at_the_core": {"+2/+1": 1.5, "+1/0": 1.63, "0/−2": 2.39}, "binding_eV_with_the_Fermi_level_at_the_window's_ends": [5.45, 2.34]}, "HSE06": {"crystal's_gap": 5.59, "in_the_perfect_crystal": {"+1/0": 0.51, "0/−1": 1.02, "−1/−2": 1.83}, "window": [1.78, 3.77], "at_the_core": {"+2/+1": 2.17, "+1/0": 2.22, "0/−2": 3.01}, "binding_eV_with_the_Fermi_level_at_the_window's_ends": [5.6, 2.37]}}, "by_place": {"about": "r²SCAN's binding at each unlike place that it relaxed, with the charge 0 there and in the perfect crystal. It leaves out 1 where the defect didn't hold that charge or the other dislocation changed, which may be lower.", "columns": ["x from the core's middle (Å)", "y", "the clean site's volume (% over the crystal's)", "nearest atoms", "binding (eV)"], "rows": [[-0.1, -1.2, 11.7, "4 N at 1.86–2.21 Å, with 0 μB, for 2 in the crystal", 5.13], [-0.5, -1.3, 3.8, "4 N at 1.80–2.21 Å, with 0 μB, for 2 in the crystal", 4.94], [-0.4, -0.9, 3.8, "5 N at 1.81–2.19 Å, with 0 μB, for 2 in the crystal", 4.41], [0.6, -1.5, 18.8, "5 N + 1 Al at 2.18–2.60 Å, with 0 μB, for 2 in the crystal", 4.06], [-1.6, 2.2, -10.1, "4 N at 1.80–1.95 Å, with 0 μB, for 2 in the crystal", 3.45]]}, "structures_in_r²SCAN": {"about": "Of the main states. Atoms are given in Å from the guest, with z along the line, and at the core y normal to {1-100}. The crystal's nearest neighbours are 1.89 Å apart. A Löwdin charge depends on its basis, and suits only a comparison of the two places.", "clean_core": {"period_ang": 9.96, "in_9.96_ang_of_line": {"rings_of_3_4_5_or_7_atoms": {"4": 4}, "atoms_without_their_four_usual_neighbours": {"Al bonded to 3 N": 4, "N bonded to 3 Al": 4}}, "shortest_and_longest_bonds_ang": {"Al–N": [1.75, 2.12]}, "least_and_greatest_bond_angle_deg": [82, 162]}, "at_the_core": {"ang_from_the_core's_middle": 1.2, "clean_site's_Voronoi_volume_percent_over_the_crystal's": 11.7, "clean_site's_neighbours": {"N": 3}, "electron's_potential_energy_at_the_clean_site_over_the_far_atoms'_eV": -0.26, "nearest_atoms": "4 N at 1.86–2.21 Å", "ang_off_its_site": 1.01, "host_atoms_that_moved_over_0.3_bonds": 1, "Lowdin_charge_e": 0.8, "moment_added_to_the_cell_muB": 0.0, "atoms": ["Li 0.00 0.00 0.00", "N 1.74 -0.60 -0.27", "N 0.12 0.40 2.04", "N -1.36 -0.63 -1.54", "N 0.10 1.78 1.30", "Al -1.54 -0.61 1.72", "Al 0.16 2.38 -0.71", "Al 1.62 -0.64 -2.11", "Al -1.48 -2.34 -0.69", "Al 1.63 -2.42 0.03", "N -2.94 0.24 0.60", "N -1.44 -2.39 1.22", "Al 1.78 -0.68 2.52", "Al -2.96 0.29 -1.31", "Al 3.24 0.28 0.66"]}, "in_the_perfect_crystal": {"nearest_atoms": "4 N at 2.03–2.05 Å", "ang_off_its_site": 0.02, "host_atoms_that_moved_over_0.3_bonds": 0, "Lowdin_charge_e": 0.79, "moment_added_to_the_cell_muB": 0.0, "charge_correction_eV": 0.26, "atoms": ["Li 0.00 0.00 0.00", "N 1.67 -0.96 -0.63", "N -1.67 -0.96 -0.63", "N 0.00 1.93 -0.63", "N 0.00 0.00 2.05", "Al 1.54 -0.89 -2.45", "Al -1.54 -0.89 -2.45", "Al 0.00 1.78 -2.45", "Al 0.00 1.77 2.47", "Al 1.53 -0.88 2.47", "Al -1.53 -0.88 2.47", "Al -1.55 -2.66 0.00", "Al 1.55 -2.66 0.00", "Al -3.08 -0.01 0.00", "Al 3.08 -0.01 0.00", "Al 1.53 2.67 0.00", "Al -1.53 2.68 0.00", "N 0.00 0.00 -3.10"]}}, "run_times": ["r²SCAN relaxation of the host alone in the dipole's cell, with a search for lower electronic states, in our DFT code (672 atoms): 553 s on 16 vCPUs (AMD EPYC).", "a search of a defect's sites and shapes, with the learned potential PET-MAD, 2 runs (672 atoms): 175 to 516 s each on 16 vCPUs (AMD EPYC, Intel Xeon).", "r²SCAN relaxation of the defect in the dipole's cell, with a search for lower electronic states, in our DFT code, 23 runs (672 atoms): 22 to 166 s each on one H100.", "relaxations with a learned potential, and not DFT, 10 runs (672 atoms): 6 to 35 s each on one shared H100.", "r²SCAN relaxation of the host after the guest has left, in the dipole's cell, with a search for lower electronic states, in our DFT code, 8 runs (672 atoms): 24 to 49 s each on one H100.", "HSE06 single point of the defect in the dipole's cell, with a search for lower electronic states, in our DFT code, 4 runs (672 atoms): 39 to 44 s each on one H100.", "HSE06 single point of the host alone in the dipole's cell, with a search for lower electronic states, in our DFT code (672 atoms): 37 s on one H200.", "r²SCAN relaxation of carriers that the clean core traps, in the dipole's cell, with a search for lower electronic states, in our DFT code, 11 runs (672 atoms): 645 to 8,561 s each on 16 vCPUs (AMD EPYC, Intel Xeon).", "r²SCAN relaxation of the host after the guest has left, in the dipole's cell, with a search for lower electronic states, in our DFT code, 3 runs (672 atoms): 529 to 1,340 s each on 16 vCPUs (AMD EPYC, Intel Xeon).", "HSE06 single point of carriers that the clean core traps, in the dipole's cell, with a search for lower electronic states, in our DFT code, 4 runs (672 atoms): 1,423 to 1,816 s each on 32 vCPUs (AMD EPYC 9755, Intel Xeon).", "dielectric-dependent r²SCAN hybrid single point of the defect in the dipole's cell, with a search for lower electronic states, in our DFT code (672 atoms): 53 s on one H100.", "dielectric-dependent r²SCAN hybrid single point of the host alone in the dipole's cell, with a search for lower electronic states, in our DFT code (672 atoms): 53 s on one H200.", "r²SCAN relaxation of the host alone in the perfect supercell, with a search for lower electronic states, in our DFT code (672 atoms): 371 s on 16 vCPUs (AMD EPYC).", "r²SCAN relaxation of the defect in the perfect supercell, with a search for lower electronic states, in our DFT code, 9 runs (672 atoms): 23 to 268 s each on one H100.", "HSE06 single point of the defect in the perfect supercell, with a search for lower electronic states, in our DFT code, 4 runs (672 atoms): 45 to 85 s each on one H100.", "HSE06 single point of the host alone in the perfect supercell, with a search for lower electronic states, in our DFT code (672 atoms): 45 s on one H200.", "dielectric-dependent r²SCAN hybrid single point of the defect in the perfect supercell, with a search for lower electronic states, in our DFT code (672 atoms): 60 s on one H100.", "dielectric-dependent r²SCAN hybrid single point of the host alone in the perfect supercell, with a search for lower electronic states, in our DFT code (672 atoms): 54 s on one H200."]}